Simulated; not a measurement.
{"formula": "Ga3AlP4", "space_group": "P-43m", "property": "a dopant's or impurity's charge states, levels and formation energy", "of": {"defect": "interstitial N"}, "series": ["Guests between the atoms in Ga3AlP4 (P-43m)", "N between the atoms in different crystals"], "results": {"r²SCAN": {"method": {"name": "r²SCAN supercell at one k-point, searched from several starting structures in PBEsol, corrected for its size, and set against HSE06's band edges, with the energies of the states that are stable or nearly so from a larger supercell of 96 atoms", "program": "VASP 6.6.1 for the supercells and the alignment of the band edges, and our DFT code for the host's permittivities, gap in HSE06 and competing phases, with our own scripts for the search, the relaxations and the size correction", "known_error": "As it's run here, against 10 measured levels of interstitials (all in Si or Ge), this method was 0.08 eV off on average, or 7% of the gap (18% at worst), where guessing mid-gap is 27% off. Any that it didn't find in the gap (2) count as at its edge. That passed our mark. The tests of the method as it's run here weren't blind: the calculation, and our rules for which values count, were refined after results on those cases had been seen, though nothing was fitted to them. Formation energies were checked only for 8 interstitial 3d metals in Si, and were 0.43 eV (16%) from measured ones on average, and mostly too low.", "formation_energies": "They are VASP's, all raised by 0.15 eV, which is our DFT code's difference from it on single points at a charge of 0, each with its own elements. That is because VASP's PAW files here are lighter."}, "values": {"host_band_gap_in_HSE06_eV": 2.29, "stable_charges": [2, 1, 0, -1], "transition_levels": [{"charges": "+2/+1", "above_valence_band_eV": 0.04, "below_conduction_band_eV": 2.25}, {"charges": "+1/0", "above_valence_band_eV": 0.31, "below_conduction_band_eV": 1.97}, {"charges": "0/-1", "above_valence_band_eV": 1.27, "below_conduction_band_eV": 1.01}], "formation_energy_with_fermi_level_at_valence_band_top_eV": {"+3": 4.04, "+2": 3.48, "+1": 3.52, "0": 3.83, "-1": 5.11}, "formation_energy_with_fermi_level_in_mid_gap_eV": 3.83, "growth_for_these_energies": {"favours_the_defect": "most", "chemical_potentials_from_elements_at_0_K_eV": {"N": -1.76}, "in_equilibrium_with": ["elemental P", "solid AlP from the Materials Project", "solid AlN from the Materials Project"]}, "unpaired_electrons": {"+2": 1, "+1": null, "0": 1, "-1": 0}}, "bader_charges": {"method": "Bader's partition of r²SCAN's density in our DFT code, on VASP's structures and spins, in units of e. They are usually much smaller than formal charges.", "by_the_cell's_charge": {"+2": {"guest": -1.89, "nearest_neighbours": [{"element": "Ga", "count": 1, "mean_charge": 1.15, "in_the_perfect_crystal": 0.92}, {"element": "Al", "count": 1, "mean_charge": 2.31, "in_the_perfect_crystal": 2.21}, {"element": "P", "count": 1, "mean_charge": 0.65, "in_the_perfect_crystal": -1.24}]}, "+1": {"guest": -2.03, "nearest_neighbours": [{"element": "Al", "count": 1, "mean_charge": 2.3, "in_the_perfect_crystal": 2.21}, {"element": "P", "count": 1, "mean_charge": 0.74, "in_the_perfect_crystal": -1.24}]}, "0": {"guest": -2.07, "nearest_neighbours": [{"element": "Ga", "count": 1, "mean_charge": 1.14, "in_the_perfect_crystal": 0.92}, {"element": "Al", "count": 1, "mean_charge": 2.31, "in_the_perfect_crystal": 2.21}, {"element": "P", "count": 1, "mean_charge": 0.46, "in_the_perfect_crystal": -1.24}]}, "−1": {"guest": -2.01, "nearest_neighbours": [{"element": "Ga", "count": 1, "mean_charge": 1.14, "in_the_perfect_crystal": 0.92}, {"element": "Al", "count": 1, "mean_charge": 2.32, "in_the_perfect_crystal": 2.21}, {"element": "P", "count": 1, "mean_charge": 0.01, "in_the_perfect_crystal": -1.24}]}}}, "second_code": {"method": "Our DFT code repeated the stable states in r²SCAN as single points on VASP's structures and spins, with its own PAW files and its own energies of the elements. It then searched each for a lower electronic state, with the spin free and the atoms held. The structures, the band edges, any change in a larger supercell and any hydrogen-like estimate are taken from the first calculation, so those aren't checked.", "levels_above_valence_band": {"(+2/+1)": {"VASP_eV": 0.04, "dft_eV": 0.04, "difference_as_percent_of_the_gap": 0.0}, "(+1/0)": {"VASP_eV": 0.31, "dft_eV": 0.32, "difference_as_percent_of_the_gap": 0.5}, "(0/−1)": {"VASP_eV": 1.27, "dft_eV": 1.25, "difference_as_percent_of_the_gap": -1.0}}, "formation_energy_from_the_elements_in_mid_gap": {"VASP_eV": 1.91, "dft_eV": 2.07, "difference_as_percent": 8.1}, "search_by_charge": {"+2": "It found no state more than 0.05 eV lower.", "+1": "It found no state more than 0.05 eV lower.", "0": "It found no state more than 0.05 eV lower.", "−1": "It found no state more than 0.05 eV lower."}}, "g0w0": {"method": "Our DFT code ran G₀W₀ from r²SCAN, without spin–orbit coupling, on the host's own cell, with a k-mesh of 3×3×3, and on the defect's closed shells, with the supercell's 48 sites and one k-point. A closed shell's quasiparticle gives the level with the atoms held, and our own code corrects that for the cell's size, taking its charge as a point. VASP's energy of the relaxation that follows is added where an electron leaves, and subtracted where one arrives. A level that takes several electrons at once is the mean of its steps. These levels weren't converged in the cell's size or checked against measurements, and a d or f level can depend strongly on the functional from which G₀W₀ starts.", "host's_gap_eV": 2.5, "levels": {"(+2/+1)": {"r²SCAN's_level_as_percent_of_HSE06's_gap": 2, "G₀W₀'s_level_above_its_valence_band_eV": 0.0, "as_percent_of_its_gap": 0, "steps": [{"from_charge": 1, "to_charge": 2, "G₀W₀'s_level_with_the_atoms_held_eV": -0.55, "r²SCAN's_relaxation_energy_eV": 0.49, "change_in_a_larger_supercell_eV": 0.06}]}, "(+1/0)": {"r²SCAN's_level_as_percent_of_HSE06's_gap": 14, "G₀W₀'s_level_above_its_valence_band_eV": 0.48, "as_percent_of_its_gap": 19, "steps": [{"from_charge": 1, "to_charge": 0, "G₀W₀'s_level_with_the_atoms_held_eV": 0.73, "r²SCAN's_relaxation_energy_eV": 0.25, "further_fall_to_the_orientation_as_found_eV": 0.11, "note": "That relaxation is to the final state as relaxed again from its copy nearest the initial structure. The further fall is probably an artefact of this supercell and its k-point. It enters the level as a relaxation does, since the larger supercell's change counts from the orientation as found.", "change_in_a_larger_supercell_eV": 0.11}]}, "(0/−1)": {"r²SCAN's_level_as_percent_of_HSE06's_gap": 56, "G₀W₀'s_level_above_its_valence_band_eV": 1.36, "as_percent_of_its_gap": 54, "steps": [{"from_charge": -1, "to_charge": 0, "G₀W₀'s_level_with_the_atoms_held_eV": 0.88, "r²SCAN's_relaxation_energy_eV": 0.44, "change_in_a_larger_supercell_eV": 0.03}]}}}}, "HSE06": {"method": {"name": "HSE06 supercell at one k-point, with the atoms relaxed from where r²SCAN left them after a search in PBEsol, and corrected for its size, with r²SCAN's changes of energy in a larger supercell of 96 atoms", "program": "Our DFT code, after the semilocal runs in VASP 6.6.1, with our own scripts for the search, the relaxations and the size correction", "known_error": "As it's run here, against 9 measured levels of interstitials (all in Si or Ge), this method was 0.13 eV off on average, or 12% of the gap (28% at worst), where guessing mid-gap is 26% off. Any that it didn't find in the gap (2) count as at its edge. That missed our pass mark, since it lacked over a fifth of the levels. It gave no value for 1 more. The tests of the method as it's run here weren't blind: the calculation, and our rules for which values count, were refined after results on those cases had been seen, though nothing was fitted to them."}, "values": {"host_band_gap_eV": 2.29, "stable_charges": [2, 1, 0, -1], "transition_levels": [{"charges": "+2/+1", "above_valence_band_eV": 0.13, "below_conduction_band_eV": 2.15}, {"charges": "+1/0", "above_valence_band_eV": 0.31, "below_conduction_band_eV": 1.98}, {"charges": "0/-1", "above_valence_band_eV": 1.26, "below_conduction_band_eV": 1.03}], "capture_of_a_carrier": {"charge_before": -1, "captures": "hole", "zero_phonon_line_eV": 1.26, "relaxation_energy_eV": 0.5, "mean_phonon_energy_meV": 51, "huang_rhys_factor": 9.7, "classical_barrier_to_nonradiative_capture_eV": 0.29, "emission_peak_if_radiative_eV": 0.76, "emission_width_at_300_K_eV": 0.43}}}, "DD-RSH-CAM": {"method": {"name": "DD-RSH-CAM supercell at one k-point, with the atoms relaxed from where r²SCAN left them after a search in PBEsol, and corrected for its size, with r²SCAN's changes of energy in a larger supercell of 96 atoms", "program": "Our DFT code, after the semilocal runs in VASP 6.6.1, with our own scripts for the search, the relaxations and the size correction", "known_error": "As it's run here, against 9 measured levels of interstitials (all in Si or Ge), this method was 0.23 eV off on average, or 20% of the gap (54% at worst), and mostly too high, where guessing mid-gap is 26% off. Any that it didn't find in the gap (2) count as at its edge. That missed our pass mark, since it lacked over a fifth of the levels. It gave no value for 1 more. The tests of the method as it's run here weren't blind: the calculation, and our rules for which values count, were refined after results on those cases had been seen, though nothing was fitted to them."}, "values": {"host_band_gap_eV": 2.37, "stable_charges": [2, 1, 0, -1], "transition_levels": [{"charges": "+2/+1", "above_valence_band_eV": 0.21, "below_conduction_band_eV": 2.17}, {"charges": "+1/0", "above_valence_band_eV": 0.41, "below_conduction_band_eV": 1.97}, {"charges": "0/-1", "above_valence_band_eV": 1.37, "below_conduction_band_eV": 1.01}], "capture_of_a_carrier": {"charge_before": -1, "captures": "hole", "zero_phonon_line_eV": 1.37, "relaxation_energy_eV": 0.51, "mean_phonon_energy_meV": 52, "huang_rhys_factor": 9.8, "classical_barrier_to_nonradiative_capture_eV": 0.35, "emission_peak_if_radiative_eV": 0.85, "emission_width_at_300_K_eV": 0.44}}}}, "formation_energy_from_the_elements_in_mid_gap": {"about": "The guest comes from its element at 0 K, and any atom that it replaces returns to its own, so no compound limits their chemical potentials. The Fermi level is in the middle of HSE06's gap, and each method has its own lowest charge there. The elements have r²SCAN's structures and magnetic orders in each method, but for weak moments and moves worth under 0.05 eV, and any change that r²SCAN found in a larger supercell is added in each. Unless it's noted otherwise, the r²SCAN and rev-vdW-DF2 values are VASP's, shifted by our DFT code's difference from it on single points in r²SCAN. The HSE06 value comes from the same code and supercells as its levels, with no dispersion forces. The rev-vdW-DF2 value comes from single points in VASP on r²SCAN's structures and spins, at each charge within 0.5 eV of the lowest in r²SCAN. HSE06's and rev-vdW-DF2's formation energies haven't been checked against measurements. The charge in mid-gap is 0 in r²SCAN, 0 in HSE06, −1 in rev-vdW-DF2.", "r²SCAN": {"program": "VASP, shifted towards our DFT code", "charge": 0, "energy_eV": 2.07}, "HSE06": {"program": "our DFT code", "charge": 0, "energy_eV": 2.32, "by_charge_with_fermi_level_at_valence_band_top_eV": {"+2": 1.89, "+1": 2.02, "0": 2.32, "−1": 3.58}}, "rev-vdW-DF2": {"program": "VASP, shifted towards our DFT code", "charge": -1, "energy_eV": 2.07}, "agreement": {"on_the_sign": "they agree", "spread_eV": 0.25, "spread_as_percent_of_the_mean_size": 12}}, "explaining_quantities": {"about": "These are for the first supercell, and the charges that came out stable, except those whose energy is only an estimate. Each functional relaxes from the last one's structure, and stops once it's predicted to gain under 8 meV more (16 in r²SCAN, after its first step), so distances may be a few hundredths of an Å off its own minimum, or still the last one's. One k-point can split bonds that should be equal, by as much as 6% for a soft centre in a narrow gap, and so a splitting of that size doesn't show a real distortion. A guest's move off its site may be false too. Orbitals are Kohn–Sham ones at the supercell's one k-point, which misses the band edges, and count from that functional's own valence-band top with no correction for the cell's charge, so they aren't transition levels. The nearest atoms needn't all be bonded.", "host_band_edges_on_r²SCAN's_structure_with_the_mean_potentials_aligned": {"r²SCAN": {"valence_band_top_eV": 0.0, "conduction_band_bottom_eV": 1.89}, "HSE06": {"valence_band_top_eV": -0.26, "conduction_band_bottom_eV": 2.03}}, "host_static_permittivity_in_r²SCAN_principal_values": [10.9, 10.9, 10.9], "r²SCAN": {"moments_and_shares": "within VASP's atomic spheres", "by_charge": {"+2": {"nearest_atoms_Å": {"P": [1.64, 3.09], "Al": [1.88], "Ga": [1.97]}, "largest_move_of_a_host_atom_Å": 0.98, "the_cell's_moment_μB": 1, "moment_on_the_guest_μB": 0.28, "highest_filled_orbital": {"eV": -0.35, "percent_on_the_guest": 19}, "lowest_empty_orbital": {"eV": 0.31, "percent_on_the_guest": 34}}, "+1": {"is_settled": false, "nearest_atoms_Å": {"P": [1.6, 3.29], "Al": [1.87], "Ga": [2.03]}, "largest_move_of_a_host_atom_Å": 0.67, "the_cell's_moment_μB": 0, "highest_filled_orbital": {"eV": -0.31, "percent_on_the_guest": 26}, "lowest_empty_orbital": {"eV": 0.39, "percent_on_the_guest": 16}}, "0": {"nearest_atoms_Å": {"P": [1.64, 3.31], "Al": [1.85], "Ga": [1.94]}, "largest_move_of_a_host_atom_Å": 0.64, "the_cell's_moment_μB": 1, "moment_on_the_guest_μB": 0.08, "highest_filled_orbital": {"eV": 0.01, "percent_on_the_guest": 13}, "lowest_empty_orbital": {"eV": 1.29, "percent_on_the_guest": 11}}, "-1": {"nearest_atoms_Å": {"P": [1.68, 3.24], "Al": [1.85], "Ga": [1.88]}, "largest_move_of_a_host_atom_Å": 0.63, "the_cell's_moment_μB": 0, "highest_filled_orbital": {"eV": 0.54, "percent_on_the_guest": 15}, "lowest_empty_orbital": {"eV": 2.25, "percent_on_the_guest": 2}}}}, "HSE06": {"moments_and_shares": "Hirshfeld's and Voronoi's, in our DFT code", "by_charge": {"+2": {"nearest_atoms_Å": {"P": [1.64, 3.08], "Al": [1.88], "Ga": [1.97]}, "largest_move_of_a_host_atom_Å": 0.98, "the_cell's_moment_μB": 1, "moment_on_the_guest_μB": 0.35, "highest_filled_orbital": {"eV": -0.41, "percent_on_the_guest": 13}, "lowest_empty_orbital": {"eV": 0.79, "percent_on_the_guest": 30}}, "+1": {"nearest_atoms_Å": {"P": [1.6, 3.29], "Al": [1.87], "Ga": [2.03]}, "largest_move_of_a_host_atom_Å": 0.66, "the_cell's_moment_μB": 0, "highest_filled_orbital": {"eV": -0.4, "percent_on_the_guest": 18}, "lowest_empty_orbital": {"eV": 0.89, "percent_on_the_guest": 12}}, "0": {"nearest_atoms_Å": {"P": [1.64, 3.32], "Al": [1.84], "Ga": [1.94]}, "largest_move_of_a_host_atom_Å": 0.64, "the_cell's_moment_μB": 1, "moment_on_the_guest_μB": 0.1, "highest_filled_orbital": {"eV": 0.0, "percent_on_the_guest": 9}, "lowest_empty_orbital": {"eV": 1.75, "percent_on_the_guest": 8}}, "-1": {"nearest_atoms_Å": {"P": [1.68, 3.24], "Al": [1.85], "Ga": [1.87]}, "largest_move_of_a_host_atom_Å": 0.63, "the_cell's_moment_μB": 0, "highest_filled_orbital": {"eV": 0.47, "percent_on_the_guest": 11}, "lowest_empty_orbital": {"eV": 2.67, "percent_on_the_guest": 1}}}}, "DD-RSH-CAM": {"moments_and_shares": "Hirshfeld's and Voronoi's, in our DFT code", "by_charge": {"+2": {"nearest_atoms_Å": {"P": [1.64, 3.06], "Al": [1.87], "Ga": [1.96]}, "largest_move_of_a_host_atom_Å": 0.96, "the_cell's_moment_μB": 1, "moment_on_the_guest_μB": 0.39, "highest_filled_orbital": {"eV": -0.42, "percent_on_the_guest": 10}, "lowest_empty_orbital": {"eV": 1.05, "percent_on_the_guest": 31}}, "+1": {"nearest_atoms_Å": {"P": [1.59, 3.29], "Al": [1.87], "Ga": [2.02]}, "largest_move_of_a_host_atom_Å": 0.66, "the_cell's_moment_μB": 0, "highest_filled_orbital": {"eV": -0.39, "percent_on_the_guest": 17}, "lowest_empty_orbital": {"eV": 1.05, "percent_on_the_guest": 12}}, "0": {"nearest_atoms_Å": {"P": [1.63, 3.31], "Al": [1.84], "Ga": [1.93]}, "largest_move_of_a_host_atom_Å": 0.63, "the_cell's_moment_μB": 1, "moment_on_the_guest_μB": 0.11, "highest_filled_orbital": {"eV": 0.03, "percent_on_the_guest": 9}, "lowest_empty_orbital": {"eV": 1.88, "percent_on_the_guest": 8}}, "-1": {"nearest_atoms_Å": {"P": [1.68, 3.24], "Al": [1.84], "Ga": [1.87]}, "largest_move_of_a_host_atom_Å": 0.62, "the_cell's_moment_μB": 0, "highest_filled_orbital": {"eV": 0.5, "percent_on_the_guest": 10}, "lowest_empty_orbital": {"eV": 2.79, "percent_on_the_guest": 1}}}}}, "structure": {"host": {"relaxed_in": "r²SCAN", "relaxed_by": "our DFT code", "cell": {"a": 5.459}, "sites": [["Ga", "3c", 0, 0.5, 0.5], ["Al", "1a", 0, 0, 0], ["P", "4e", 0.25, 0.25, 0.25]], "starting_structure": "an ordered model of a disordered alloy, made by putting other elements into a structure from the Materials Project or the Crystallography Open Database and relaxing it with the learned potential PET-OMat"}, "defect_in_r²SCAN": {"supercell_vectors_Å": [[-5.459, -5.459, 5.459], [-5.459, 5.459, 5.459], [-5.459, 0.0, -10.919]], "the_16_nearest_atoms_from_the_guest_by_charge_Å": {"+2": [["P", 1.52, -0.44, -0.43], ["Al", -0.92, -1.16, -1.15], ["Ga", -0.57, 1.33, 1.33], ["P", 1.15, -2.04, -2.02], ["Ga", 2.53, 1.49, -1.5], ["Ga", 2.59, -1.49, 1.49], ["P", -1.9, 0.06, 2.78], ["P", -1.98, 0.1, -2.74], ["P", -1.97, -2.75, 0.13], ["P", -1.91, 2.8, 0.1], ["Ga", -3.24, 1.47, -1.3], ["P", 0.85, 2.7, -2.61], ["P", 0.95, 2.65, 2.63], ["Ga", -3.28, -1.36, 1.51], ["P", 0.96, -2.63, 2.71], ["Ga", -0.34, -3.98, 1.32]], "+1, not settled": [["P", -0.06, 0.05, -1.6], ["Al", 1.18, -1.29, 0.67], ["Ga", -1.32, 1.39, 0.68], ["P", 2.69, 0.02, 1.89], ["Ga", 1.4, 1.64, -2.52], ["Ga", -1.46, -1.55, -2.57], ["P", -2.79, 0.01, 1.86], ["P", -0.11, -2.78, 1.9], ["P", -0.04, 2.83, 1.93], ["P", 2.55, -2.61, -0.85], ["Ga", 1.32, 1.4, 3.22], ["Ga", -1.45, -1.37, 3.24], ["P", -2.63, 2.65, -0.95], ["P", 2.63, 2.73, -0.87], ["P", -2.73, -2.7, -0.97], ["Ga", 4.02, 1.35, 0.47]], "0": [["P", -0.1, 1.63, -0.1], ["Al", -1.24, -0.58, -1.24], ["Ga", 1.31, -0.6, 1.3], ["P", 0.01, -1.79, -2.78], ["P", -0.03, -1.81, 2.78], ["P", -2.79, -1.81, 0.01], ["P", 2.79, -1.82, -0.03], ["Ga", -1.48, 2.62, 1.47], ["Ga", 1.48, 2.62, -1.48], ["Ga", -1.4, -3.13, 1.39], ["Ga", 1.39, -3.13, -1.41], ["P", -2.6, 0.96, -2.61], ["P", 2.62, 0.98, 2.61], ["P", -2.67, 1.01, 2.68], ["P", 2.67, 1.01, -2.7], ["Ga", -4.07, -0.31, 1.29]], "-1": [["P", -0.32, 1.62, -0.35], ["Al", -1.29, -0.35, -1.28], ["Ga", 1.27, -0.52, 1.28], ["P", -0.08, -1.73, 2.74], ["P", 2.75, -1.73, -0.08], ["P", -0.07, -1.66, -2.83], ["P", -2.83, -1.67, -0.07], ["Ga", -1.46, 2.67, 1.33], ["Ga", 1.36, 2.66, -1.49], ["Ga", -1.47, -3.01, 1.31], ["Ga", 1.33, -3.0, -1.48], ["P", 2.57, 1.08, 2.57], ["P", -2.74, 1.13, 2.6], ["P", 2.61, 1.12, -2.77], ["P", -2.74, 1.02, -2.75], ["Al", 3.99, -0.22, -1.39]]}}}, "notes": {"on all the methods": ["Charges from +3 to −3 were calculated, in a supercell of 48 atoms whose images lie 9.5 Å apart. There, at one mean-value k-point, away from Γ, VASP relaxed 167 defect structures with PBEsol, and then, with r²SCAN, the best at each charge that the defect held. A relaxation stops, often at its first step in the second functional, once it is predicted to gain under 4 meV more in the first or 8 meV in the second (16 after its first step), and that gain is counted. One that runs out of steps may have up to 50 meV left. The size correction (after Kumagai and Oba) uses a static permittivity of 10.9. Of the structures in PBEsol, 96 began from random places, at charges of +2, +1, 0 and −1. An earlier best structure at each such charge was also relaxed further in PBEsol, towards a tolerance of 0.2 meV. Where PBEsol left other forms near the best there, the lowest few were relaxed in r²SCAN too. Last, seven in PBEsol began from the best structure of a nearby charge. That stage, with its finds carried to nearby charges, lowered the first supercell's own state by 0.11 eV at +1, 0.16 eV at 0 and 0.17 eV at −1.", "Only its likeliest places and some random ones were calculated, so a lower one may have been missed.", "A guest that takes a host atom's site, and leaves that atom between the others, can count as this defect too, but the search often misses such forms. The values aren't compared with those of the two as separate defects, which may cost less.", "Only the nearest neighbours are listed, so longer bonds may be left out.", "Every value leaves out spin–orbit coupling, which in r²SCAN narrows the host's gap by 0.02 eV (1%).", "The host was relaxed with its symmetry kept. On a coarser k-mesh that both codes took, VASP's gap with the supercell's PAW files differs from our DFT code's in HSE06 by +0.000 eV (+0.0%), and in DD-RSH-CAM by +0.007 eV (+0.3%).", "DD-RSH-CAM's share of exact exchange comes from the electronic permittivity in r²SCAN, and wasn't made self-consistent. Fitted to the screening in the random-phase approximation on r²SCAN's bands, its inverse range is 1.25 Å⁻¹.", "The search can still miss a lower structure. In 91 settled defects of a random sample, twelve further random starting structures at each charge that they held lowered the least energy at some Fermi level by over 0.1 eV in 11, in r²SCAN's first supercell. The median of those falls was 0.4 eV (17% of the gap), and the largest 1.9 eV. Counting unstable charges too, 27 of 424 states fell by over 0.1 eV. This record's search had one more round than was tested there, and how often that still misses a structure wasn't measured.", "At a charge of +1, 0 and −1, the search's last stage replaced its earlier state, for a gain of under 0.5 eV. That earlier state could still be the lower in a larger supercell or a hybrid.", "To scale any error here, 0.1 eV is 4.4% of this crystal's gap in HSE06. The tests and other runs of ours that the methods' notes cite mostly used earlier builds of the programs."], "on r²SCAN": ["Aligned by the mean electrostatic potential, HSE06's valence-band top lies 0.26 eV below r²SCAN's, and its conduction-band bottom 0.14 eV above r²SCAN's, whose gap is 1.89 eV with the supercell's settings. Unless it is said below, a deep level stays put while those edges move, so its depth changes by that edge's shift.", "With r²SCAN, VASP also relaxed the states that are stable or nearly so in a larger supercell, of 96 atoms whose images lie 13.4 Å apart, and corrected them likewise. That changed their energies by −0.03 eV at +2, +0.03 eV at +1, +0.14 eV at 0 and +0.17 eV at −1. The results include those changes, while the structures and the relaxation that follows a capture are the first cell's. Any other charge takes the change of the nearest one that was repeated. Counting from the valence-band top, the first cell alone gave (+1/0) at 0.21 eV; (0/−1) at 1.24 eV. A still larger cell might move (+1/0) and the formation energy by up to as much again, either way.", "At a charge of −1, it has 1 P at 1.68 Å, 1 Al at 1.85 Å and 1 Ga at 1.88 Å. At a charge of 0, with one unpaired electron and 57% of the atoms' spin on one P, it has 1 P at 1.64 Å, 1 Al at 1.85 Å and 1 Ga at 1.94 Å. At a charge of +1, it has 1 P at 1.60 Å and 1 Al at 1.87 Å. At a charge of +2, with one unpaired electron and 43% of the atoms' spin on one N, it has 1 P at 1.64 Å, 1 Al at 1.88 Å and 1 Ga at 1.97 Å, and 2 P atoms have moved 0.9 to 1.0 Å off their sites, and two P have formed a bond of 2.29 Å.", "These energies put the crystal 3 meV per atom above its competing phases of other formulas, which is within the functional's error, so it is taken as level with them, which narrows the chemical potentials' range or fixes them. From its element at 0 K, whatever else that would form, it costs 1.76 eV less.", "The atoms then move, by 2.5 amu^½ Å in mass-weighted distance, and give 0.44 eV to phonons, so the emission peaks at 0.83 eV. Of that relaxation, 0.04 eV is the correction for the cell's size, mostly for the ions' polarisation beyond it. The motion and its forces are only those within the cell. By the forces that set off that motion, the phonons' mean energy is 49 meV, and so the Huang–Rhys factor is 9.0. That makes the band 0.35 eV wide at half its height in the cold, and 0.40 eV at 300 K. The two states' parabolas cross 0.39 eV up, which is the classical barrier to capture without light. Any error in HSE06's gap passes into these energies. Stiff modes rule the phonons' mean energy, so the Huang–Rhys factor is a lower bound. In our tests of an earlier version of this method in GaN, emission peaks were 0.15 to 0.9 eV too low, or 4 to 26% of its gap.", "The spin isn't settled, since in the first supercell, with two unpaired electrons the charge of +1 lies only about 0.14 eV higher than with none. That near the valence-band top, and at so high a charge, (+2/+1) may not lie in the gap at all, given the error of the correction for the cell's size.", "With the Fermi level at the valence-band top, the formation energy is 9.15 eV at a charge of −2 and 10.84 eV at −3. By these runs those charges are never stable, and in a larger cell the defect may not keep them.", "N₂ is taken as no richer than at 1000 K and 1 bar, and all else is at 0 K.", "At a charge of +3, where it isn't stable, the last carriers may be the band's own, which only so small a cell holds near the defect. The level (+2/+1) lies inside r²SCAN's own valence band, and would leave the gap if it moved with that edge to HSE06's.", "The chemical potentials rest on energies at 0 K in r²SCAN, by our DFT code, of the elements, the host and any competing phases, each relaxed within its symmetry and searched for lower magnetic states in small cells. Those phases were picked from lists of known and predicted crystals by earlier calculations and learned potentials' estimates, so one may have been missed. Unmeasured cells that seem to be only the host with a little of the guest weren't counted."], "on HSE06": ["Our DFT code then relaxed the perfect cell and eight of the defect's structures in HSE06, on the same lattice. The perfect cell's atoms hardly moved. The valence-band top and the gap of 2.29 eV are HSE06's by our DFT code for the crystal's own cell, whose atoms were relaxed likewise, but on a k-mesh and with its symmetry kept. That hardly changed the gap.", "At each structure's end our DFT code searched for a lower electronic state, with the net spin free. The atoms were held in that search, so it can miss a state that is lower only once they have moved. For the states that count it found none more than 0.03 eV lower.", "With r²SCAN, VASP also relaxed the states that are stable or nearly so in a larger supercell, of 96 atoms whose images lie 13.4 Å apart, and corrected them likewise. That changed their energies by −0.03 eV at +2, +0.03 eV at +1, +0.14 eV at 0 and +0.17 eV at −1. HSE06 wasn't run in that cell, and its energies at those charges are given the same changes. A still larger cell might move a level by up to as much again, either way. Any other charge takes the change of the nearest one that was repeated.", "As the Fermi level rises through the gap, the defect's charge goes from +2 to +1, then 0, then −1. (+2/+1) lies 0.13 eV above the valence-band top and 2.15 eV below the conduction-band bottom. (+1/0) lies 0.31 eV above the valence-band top and 1.98 eV below the conduction-band bottom. (0/−1) lies 1.26 eV above the valence-band top and 1.03 eV below the conduction-band bottom.", "At a charge of −1, it has 1 P at 1.68 Å, 1 Al at 1.85 Å and 1 Ga at 1.87 Å. At a charge of 0, with one unpaired electron and 55% of the atoms' spin on one P, it has 1 P at 1.64 Å, 1 Al at 1.84 Å and 1 Ga at 1.94 Å. At a charge of +1, it has 1 P at 1.60 Å and 1 Al at 1.87 Å. At a charge of +2, with one unpaired electron and 52% of the atoms' spin on one N and one P, it has 1 P at 1.64 Å, 1 Al at 1.88 Å and 1 Ga at 1.97 Å, and 2 P atoms have moved 0.9 to 1.0 Å off their sites, and two P have formed a bond of 2.28 Å.", "The defect's own relaxation in HSE06 gained 0.03 eV at +3, 0.01 eV at +2, 0.01 eV at +1, 0.01 eV at 0, 0.01 eV at −1, 0.01 eV at −2 and 0.02 eV at −3.", "At a charge of −1 the defect can capture a hole from the valence-band top, which frees 1.26 eV. The atoms then move, by 2.7 amu^½ Å in mass-weighted distance, and give 0.50 eV to phonons, so the emission peaks at 0.76 eV. Of that relaxation, 0.04 eV is the correction for the cell's size, mostly for the ions' polarisation beyond it. The motion and its forces are only those within the cell. By the forces that set off that motion, the phonons' mean energy is 51 meV, and so the Huang–Rhys factor is 9.7. That makes the band 0.38 eV wide at half its height in the cold, and 0.43 eV at 300 K. The two states' parabolas cross 0.29 eV up, which is the classical barrier to capture without light. Any error in HSE06's gap passes into these energies. Stiff modes rule the phonons' mean energy, so the Huang–Rhys factor is a lower bound. This hybrid's light, as it's calculated here, wasn't checked against measurement.", "That near the valence-band top, and at so high a charge, (+2/+1) may not lie in the gap at all, given the error of the correction for the cell's size.", "The charge +1 is stable by only 0.09 eV, which is within this method's error, so it may not be stable at all.", "The search can miss holes that are trapped on separate anions, and the hybrid was given a further start for them only where its notes say so, on one choice of atoms. So a state with several holes may lie lower than any here, by some tenths of an eV or more, which would move or add levels on the valence band's side."], "on DD-RSH-CAM": ["Our DFT code then relaxed the perfect cell and eight of the defect's structures in DD-RSH-CAM, on the same lattice. The perfect cell's atoms moved by up to 0.01 Å, which gained 0.01 eV, and the defect's structures were given the same moves beforehand. The valence-band top and the gap of 2.38 eV are DD-RSH-CAM's by our DFT code for the crystal's own cell, whose atoms were relaxed likewise, but on a k-mesh and with its symmetry kept. That widened the gap by 0.01 eV. DD-RSH-CAM's share of exact exchange falls from 100% at short range to 11% at long range, which is the inverse of the crystal's electronic permittivity, and is half way between at 0.4 Å.", "At each structure's end our DFT code searched for a lower electronic state, with the net spin free. The atoms were held in that search, so it can miss a state that is lower only once they have moved. For the states that count it found none more than 0.03 eV lower.", "With r²SCAN, VASP also relaxed the states that are stable or nearly so in a larger supercell, of 96 atoms whose images lie 13.4 Å apart, and corrected them likewise. That changed their energies by −0.03 eV at +2, +0.03 eV at +1, +0.14 eV at 0 and +0.17 eV at −1. DD-RSH-CAM wasn't run in that cell, and its energies at those charges are given the same changes. A still larger cell might move a level by up to as much again, either way. Any other charge takes the change of the nearest one that was repeated.", "As the Fermi level rises through the gap, the defect's charge goes from +2 to +1, then 0, then −1. (+2/+1) lies 0.21 eV above the valence-band top and 2.17 eV below the conduction-band bottom. (+1/0) lies 0.41 eV above the valence-band top and 1.97 eV below the conduction-band bottom. (0/−1) lies 1.37 eV above the valence-band top and 1.01 eV below the conduction-band bottom.", "That puts (+2/+1) 2.25 eV, (+1/0) 1.97 eV and (0/−1) 1.01 eV below HSE06's conduction-band bottom.", "At a charge of −1, it has 1 P at 1.68 Å, 1 Al at 1.84 Å and 1 Ga at 1.87 Å. At a charge of 0, with one unpaired electron and 55% of the atoms' spin on one P, it has 1 P at 1.63 Å, 1 Al at 1.84 Å and 1 Ga at 1.93 Å. At a charge of +1, it has 1 P at 1.59 Å and 1 Al at 1.87 Å. At a charge of +2, with one unpaired electron and 56% of the atoms' spin on one N and one P, it has 1 P at 1.64 Å, 1 Al at 1.87 Å and 1 Ga at 1.96 Å, and 2 P atoms have moved 0.9 to 1.0 Å off their sites, and two P have formed a bond of 2.27 Å.", "The defect's own relaxation in DD-RSH-CAM gained 0.04 eV at +3, 0.01 eV at +2, 0.02 eV at +1, 0.02 eV at 0, 0.02 eV at −1, 0.02 eV at −2 and 0.03 eV at −3.", "At a charge of −1 the defect can capture a hole from the valence-band top, which frees 1.37 eV. The atoms then move, by 2.7 amu^½ Å in mass-weighted distance, and give 0.51 eV to phonons, so the emission peaks at 0.85 eV. Of that relaxation, 0.04 eV is the correction for the cell's size, mostly for the ions' polarisation beyond it. The motion and its forces are only those within the cell. By the forces that set off that motion, the phonons' mean energy is 52 meV, and so the Huang–Rhys factor is 9.8. That makes the band 0.39 eV wide at half its height in the cold, and 0.44 eV at 300 K. The two states' parabolas cross 0.35 eV up, which is the classical barrier to capture without light. Any error in DD-RSH-CAM's gap passes into these energies. Stiff modes rule the phonons' mean energy, so the Huang–Rhys factor is a lower bound. This hybrid's light, as it's calculated here, wasn't checked against measurement.", "That near the valence-band top, and at so high a charge, (+2/+1) may not lie in the gap at all, given the error of the correction for the cell's size.", "The charge +1 is stable by only 0.10 eV, which is within this method's error, so it may not be stable at all.", "The search can miss holes that are trapped on separate anions, and the hybrid was given a further start for them only where its notes say so, on one choice of atoms. So a state with several holes may lie lower than any here, by some tenths of an eV or more, which would move or add levels on the valence band's side."]}, "run_times": ["HSE06 single point, with a search for lower states, in our DFT code, 2 runs (48 to 49 atoms): 462 to 502 s each on 8 vCPUs (Intel Xeon).", "HSE06 relaxation, with a search for lower states, in our DFT code, 9 runs (48 to 49 atoms): 107 to 1,089 s each on 8 vCPUs (AMD EPYC, Intel Xeon).", "HSE06 band edges of the host in our DFT code, 2 runs (8 atoms): 18 to 38 s each on 16 vCPUs (Intel Xeon).", "HSE06 relaxation of the host's own cell in our DFT code (8 atoms): 9 s on 8 vCPUs (AMD EPYC).", "DD-RSH-CAM single point, with a search for lower states, in our DFT code, 2 runs (48 to 49 atoms): 211 to 742 s each on 8 vCPUs (AMD EPYC, Intel Xeon).", "DD-RSH-CAM relaxation, with a search for lower states, in our DFT code, 9 runs (48 to 49 atoms): 181 to 1,519 s each on 8 vCPUs (AMD EPYC, Intel Xeon).", "DD-RSH-CAM band edges of the host in our DFT code, 2 runs (8 atoms): 51 to 54 s each on 16 vCPUs (Intel Xeon).", "DD-RSH-CAM relaxation of the host's own cell in our DFT code (8 atoms): 35 s on 8 vCPUs (Intel Xeon).", "HSE06 single point of a reference in our DFT code (2 atoms): 8 s on 8 vCPUs (AMD EPYC).", "r²SCAN single point, with a search for lower states, in our DFT code, 5 runs (48 to 49 atoms): 29 to 196 s each on 8 vCPUs (AMD EPYC, Intel Xeon).", "r²SCAN single point of a reference in our DFT code (2 atoms): 3 s on 8 vCPUs (AMD EPYC).", "G₀W₀ of the host in our DFT code (8 atoms): 12 s on 16 vCPUs (Intel Xeon).", "G₀W₀ of a doped supercell in our DFT code, 2 runs (49 atoms): 46 to 109 s each on 16 vCPUs (Intel Xeon)."]}